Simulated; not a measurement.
{"formula": "Ba3CaS4", "space_group": "Cmmm", "property": "orbital make-up of the electronic states", "method": {"name": "r²SCAN+rVV10, with Löwdin's projections of the states", "program": "our DFT code", "known_error": "In our tests on 61 crystals, our DFT code and VASP agreed within 0.05 eV on a centre and 1 point on a share nine times in ten, but another choice of orbitals often changes a share by 10 to 60% of itself, and typically moves a centre by 0.1 eV, or by 0.3 for an early metal's d and 0.7 for a metal's p."}, "notes": ["Our DFT code projects the states on free atoms' orbitals, made orthogonal by Löwdin's method, and our own script averages over energy, so counts and shares are approximate.", "A shell's centre is the mean energy of the middle 80% of its filled states, over all its element's atoms, and its marks are the means around their 10% and 90% points. Its count includes its share of the bonds, so a formally empty shell has one too.", "Energies are from the valence-band top, and states are counted down to −17 eV. A shell may have gaps between its marks, so its centre is a mean and needn't be a level. Weight in a distant band can pull a mark far out, and the centre too.", "The shares of the highest filled and the lowest empty state are means over any states that are degenerate with them. Those within 0.3 eV can differ, since a flatter band nearby can outweigh that state.", "The rest of the states lies in shells that aren't named, such as most elements' outer s, or in no orbital, as between the atoms. Most metals' empty p shells aren't projected on, so their neighbours' counts and shares take in part of that weight.", "The empty d shells of Ba and Ca are projected on for the shares, and not for the counts.", "The d shells of Ba and Ca are wide enough to take in part of the neighbours' states, so their weight in the filled states can be too high.", "These states are calculated without spin–orbit coupling, which would split Ba 5p.", "The remaining notes are on the crystal's structure and ground state.", "The gap in r²SCAN+rVV10 is typically 20 to 30% too narrow, by our tests."], "values": {"filled_shells": {"Ba 5p": {"electrons_per_atom": 6.0, "centre_eV": -11.51, "lower_mark_eV": -12.4, "upper_mark_eV": -10.1}, "S 3p": {"electrons_per_atom": 5.5, "centre_eV": -0.92, "lower_mark_eV": -1.7, "upper_mark_eV": -0.3}}, "shares_within_0.3_eV_of_the_valence_band_top_percent": {"S 3p": 88, "Ba 5d": 6, "Ca 3d": 1, "the rest": 5}, "shares_within_0.3_eV_of_the_conduction_band_bottom_percent": {"Ba 5d": 81, "Ca 3d": 14, "S 3p": 2, "the rest": 3}, "shares_of_the_highest_filled_state_percent": {"S 3p": 96, "the rest": 4}, "shares_of_the_lowest_empty_state_percent": {"Ba 5d": 83, "Ca 3d": 13, "S 3p": 1, "the rest": 2}}, "structure": {"cell": {"a": 8.818, "b": 12.45, "c": 4.403}, "sites": [["Ba", "2a", 0, 0, 0], ["Ba", "4f", 0.25, 0.25, 0.5], ["Ca", "2b", 0.5, 0, 0], ["S", "4h", 0.2669, 0, 0.5], ["S", "4i", 0, 0.2598, 0]], "relaxed_in": "r²SCAN+rVV10", "starting_structure": "a calculated one from the Alexandria database"}, "ground_state": {"method": "r²SCAN+rVV10", "program": "our DFT code", "energy_above_hull_meV_per_atom": 56, "magnetic_order": "none"}, "notes_on_the_results": {"notes": ["The highest energy at which Ba 5p holds most of the states is −11.07 eV, and the next band begins 0.10 eV above that."]}, "run_times": {"this_property": ["Our DFT code, r²SCAN+rVV10 single point with density of states, 2 runs (8 atoms, 96 k-points, 832-point k-mesh for the density of states): 14 to 16 s each on 16 vCPUs (AMD EPYC).", "Of these, the runs added for the analysis of the shells (methods run: r²SCAN+rVV10) used 3.7 vCPU-minutes.", "Of these, the runs added for the analysis of the band edges (methods run: r²SCAN+rVV10) used 4.3 vCPU-minutes.", "A calculation may also rest on runs that weren't added for it."]}}